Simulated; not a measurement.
{"formula": "Tl2U2SnSe6", "space_group": "C2/m", "property": "altermagnetism and spin splitting", "method": {"name": "r²SCAN+rVV10", "program": "dft", "known_error": "Its classing of a given order agreed with a second analysis for all 137 antiferromagnets in our tests, so it is as sure as the calculated order and structure."}, "notes": ["The values leave out spin–orbit coupling.", "The remaining notes are on the crystal's structure and ground state.", "A partly filled 5f shell has several states in r²SCAN, and a calculation can end in one that is up to 0.1 eV per atom above the lowest, with another gap and another ranking of the magnetic orders.", "The moments on uranium are the spins alone, without the orbital moment, which opposes the spin and is usually as large or larger. The real moments on uranium, and their order, may be quite different, or they may vanish.", "r²SCAN puts the filled 5f levels of uranium too high and the empty ones too low, which can close a gap.", "The ground state's band edges weren't searched for again with spin–orbit coupling, so its gap with that may be too wide. The ground state's two gaps alone don't show whether spin–orbit coupling has inverted the bands.", "r²SCAN+rVV10 can give a metal moments that are too large, or that the real one lacks, and can choose the wrong order."], "caution": "The crystal's structure or ground state is in some doubt; see the notes after the results.", "structure": {"cell": {"a": 7.321, "b": 12.577, "c": 7.869, "beta": 106.76}, "sites": [["Tl", "4g", 0, 0.1597, 0], ["U", "4h", 0, 0.3334, 0.5], ["Sn", "2c", 0, 0, 0.5], ["Se", "4i", 0.2877, 0, 0.2942], ["Se", "8j", 0.2414, 0.1756, 0.7087]], "relaxed_in": "r²SCAN+rVV10", "starting_structure": "a calculated one from the Alexandria database"}, "values": {"is_altermagnet": false, "largest_spin_moment_within_a_sphere_μB": 2.05}, "ground_state": {"method": "r²SCAN+rVV10", "program": "dft", "energy_above_hull_meV_per_atom": 18, "magnetic_order": "antiferromagnetic", "kind_of_order_is_decided_in_this_method": false}, "notes_on_the_results": {"notes": ["In the calculated order, spins are parallel out to 7.32 Å, and opposed in all of the U–U pairs at 7.87 Å and in all at 7.94 Å. The real crystal's pattern can be another.", "It isn't an altermagnet, since a translation takes one spin's atoms to the other's, which makes the two spins' bands the same at every k-point. None of the orders that were searched is one.", "The remaining notes are on the crystal's structure and ground state.", "The magnetic order is undecided, since the lowest states are too close to rank with confidence."]}}